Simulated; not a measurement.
{"conductor": "OsAl (CsCl type)", "space_group": "Pm-3m (221)", "shape": "a free-standing wire along [100]", "atoms_in_the_bare_cut's_repeat": "Al12Os12", "nominal_diameter_nm_at_r²SCAN's_lattice": 1.17, "series": ["The wires of OsAl (CsCl type) along [100]", "Conductors' bare wires of about 1.25 nm in diameter"], "about": "The ballistic conductance counts the channels that are open along the current, with the atoms at rest. It's the most that this perfect periodic structure could pass, with ideal contacts, and isn't a resistivity: a real line conducts far less once it's longer than a mean free path, and roughness can scatter its surface's states most.", "method": "Plane-wave PAW DFT in VASP, in r²SCAN, PBEsol, RPBE and PBEsol+SOC, at 450 eV, with the datasets Al and Os, about 11 Å of vacuum and no dipole correction. The structure is r²SCAN's, and in PBEsol and RPBE it's scaled evenly to that method's own bulk volume, without being relaxed again. PBEsol+SOC adds spin–orbit coupling to PBEsol's converged potential from a run with no spin, without further self-consistency. The self-consistent run, which gives the work function, has a Gaussian smearing of 0.06 eV, and k-points that span 60 Å or more. In its fixed potential we took the bands and their slopes at 63 k-points in r²SCAN, on a mesh that is 3 times as fine near the Fermi level. Our own script then continued each level linearly across its cell of that mesh, found the chemical potential at 300 K, and averaged the number of open channels over the electrons' energies. The bulk's values are calculated likewise, along the same direction. The nominal diameter and cross-section are those of a cylinder that holds the conductor's atoms at the bulk's mean volume for an atom. The excess energy is at 0 K, over as much of the bulk crystal as its atoms make. 1 fΩ m² is 10⁻¹⁵ Ω m², and one quantum is 77.5 µS.", "structure_found_by": "Of the round cuts of about this diameter through the crystal, we took the one that breaks the fewest bonds for its girth and keeps near the formula, by a count of bonds and not by DFT. It keeps r²SCAN's bulk lattice along its axis, in the shortest repeat. PBEsol relaxed all its atoms, both as cut and from a shaken start with no symmetry. The shaken one ended no lower, to within 8 meV, so r²SCAN then relaxed the other. Longer repeats and other packings weren't searched, so it needn't be the lowest form, and a real wire might reconstruct or break up. r²SCAN's relaxation has 0.1 eV of smearing, and k-points that span 80 Å or more. With those it also tried a start with parallel moments and one with mixed signs. The cell is 0.071 eV lower with moments, so it was relaxed again with them, and the other methods start from those. Each method's final run also started from larger moments, whose state is taken, with no further relaxation, if it's over 3 meV lower. r²SCAN was also searched again with its final run's settings, from parallel and mixed moments, and the lowest settled state is taken if it's over 3 meV lower, in that method alone and with no further relaxation. Another magnetic order may be lower still.", "tests": "Our sums gave free electrons' exact conductance within 1% in one, two and three dimensions, but they can miscount at a node or a small gap, usually upwards, unless the mesh there is very fine. Several metals' bulk conductances are within about 1% of those that a second code, our DFT code, gave by another method, and CoSi's and CuAl2's within 3%. A finer mesh moved most tested bulks' by at most about 1%. In six wires, of Cu, Ru, Mo, NiAl, CoSi and NbAs, a cutoff of 600 eV, 5 Å more vacuum or denser k-points in the self-consistent run moved r²SCAN's conductance by at most 1.3%, its excess energy by 0.2% and its work function by 0.09 eV (2%). Two other settings matter more. ", "lab_check": "The conductance hasn't been checked against measurements. The work functions missed our check, on 24 clean faces of ten elements, in films of 1.5 nm or more, against Derry, Kern and Worth's recommended values (as arXiv:1902.07811 quotes them). On average r²SCAN's were 0.28 eV (5.9%) off, PBEsol's 0.20 eV (4.2%) and RPBE's 0.41 eV (8.7%), mostly too low, where our mark was 5%. Their changes between faces were 38 to 43% off, against a mark of 35%, though about 89% had the right sign.", "doubts": ["Some of these results are doubtful; see the notes after them."], "results": {"r²SCAN": {"ballistic_conductance_along": {"[100]": {"in_quanta_of_2e2_over_h": 12.0, "per_area_of_the_cross_section_per_fOhm_m2": 0.864, "the_bulk's_per_fOhm_m2": 1.26, "over_the_bulk's": 0.687, "quanta_with_the_chemical_potential_shifted_by_eV": {"-0.2": 13.5, "-0.1": 12.0, "+0.1": 12.0, "+0.2": 11.4}, "percent_in_the_up_spin": 48, "conductivity_over_the_bulk's_if_all_states_had_one_lifetime": 0.452}}, "density_of_states_at_the_chemical_potential_per_eV_and_atom_of_the_conductor": 0.676, "the_bulk's_density_of_states": 0.623, "work_function_eV": 4.73, "excess_energy_eV_per_atom": 0.833, "excess_energy_per_nominal_surface_J_m2": 2.9, "moments_in_the_atoms'_spheres_muB": {"least": -0.46, "most": 0.6, "sum": 1.67}}, "PBEsol": {"lengths_scaled_by": 0.9991, "ballistic_conductance_along": {"[100]": {"in_quanta_of_2e2_over_h": 12.1, "per_area_of_the_cross_section_per_fOhm_m2": 0.868, "the_bulk's_per_fOhm_m2": 1.27, "over_the_bulk's": 0.686, "quanta_with_the_chemical_potential_shifted_by_eV": {"-0.2": 14.8, "-0.1": 13.4, "+0.1": 12.9, "+0.2": 11.9}, "conductivity_over_the_bulk's_if_all_states_had_one_lifetime": 0.39}}, "density_of_states_at_the_chemical_potential_per_eV_and_atom_of_the_conductor": 1.06, "the_bulk's_density_of_states": 0.643, "work_function_eV": 4.85, "excess_energy_eV_per_atom": 0.855, "excess_energy_per_nominal_surface_J_m2": 2.98, "moments_in_the_atoms'_spheres_muB": "none"}, "RPBE": {"lengths_scaled_by": 1.0117, "ballistic_conductance_along": {"[100]": {"in_quanta_of_2e2_over_h": 12.4, "per_area_of_the_cross_section_per_fOhm_m2": 0.868, "the_bulk's_per_fOhm_m2": 1.23, "over_the_bulk's": 0.704, "quanta_with_the_chemical_potential_shifted_by_eV": {"-0.2": 14.7, "-0.1": 12.8, "+0.1": 12.1, "+0.2": 11.5}, "percent_in_the_up_spin": 48, "conductivity_over_the_bulk's_if_all_states_had_one_lifetime": 0.402}}, "density_of_states_at_the_chemical_potential_per_eV_and_atom_of_the_conductor": 0.988, "the_bulk's_density_of_states": 0.683, "work_function_eV": 4.64, "excess_energy_eV_per_atom": 0.729, "excess_energy_per_nominal_surface_J_m2": 2.48, "moments_in_the_atoms'_spheres_muB": {"least": -0.21, "most": 0.22, "sum": 0.24}}, "PBEsol+SOC": {"lengths_scaled_by": 0.9991, "ballistic_conductance_along": {"[100]": {"in_quanta_of_2e2_over_h": 9.82, "per_area_of_the_cross_section_per_fOhm_m2": 0.707, "the_bulk's_per_fOhm_m2": 1.21, "over_the_bulk's": 0.583, "quanta_with_the_chemical_potential_shifted_by_eV": {"-0.2": 12.7, "-0.1": 11.5, "+0.1": 9.23, "+0.2": 9.24}, "conductivity_over_the_bulk's_if_all_states_had_one_lifetime": 0.382}}, "density_of_states_at_the_chemical_potential_per_eV_and_atom_of_the_conductor": 0.77, "the_bulk's_density_of_states": 0.63}}, "agreement_on_the_conductance_per_area": {"[100]": {"range_across_methods_as_percent_of_their_mean": 19, "it_is": "below the bulk's in every method"}}, "inside_the_wire": {"about": "In r²SCAN. The shares of the conductance along [100] weigh each state by its projections on the atoms' spheres, which favour d orbitals.", "a_bond_joins_atoms_of_the_ideal_cut_within_A": 3.12, "percent_of_the_bulk's_bonds_lost": 22, "mean_change_in_a_bond's_length_percent": -1.1, "widest_distance_across_between_nuclei_A": 11.4, "percent_of_atoms_that_lost_a_bond": 67, "percent_of_the_conductance_on_those": 67}, "structure_in_r²SCAN": {"repeat_A": [[2.9976, 0.0, 0.0]], "currents'_directions": {"[100]": [1.0, 0.0, 0.0]}, "atoms_A": [["Al", 0.0, 5.75, 9.757], ["Os", 1.499, 4.264, 11.215], ["Os", 1.499, 7.236, 11.214], ["Os", 1.499, 4.24, 8.299], ["Os", 1.499, 7.26, 8.299], ["Al", 0.0, 5.75, 12.68], ["Al", 0.0, 8.749, 9.768], ["Al", 0.0, 2.751, 9.768], ["Al", 0.0, 5.75, 6.958], ["Al", 0.0, 8.8, 12.729], ["Al", 0.0, 2.7, 12.729], ["Al", 0.0, 8.645, 6.659], ["Al", 0.0, 2.855, 6.658], ["Os", 1.499, 4.227, 14.129], ["Os", 1.499, 7.273, 14.129], ["Os", 1.499, 1.274, 11.239], ["Os", 1.499, 10.226, 11.239], ["Os", 1.499, 1.398, 8.126], ["Os", 1.499, 10.102, 8.126], ["Os", 1.499, 4.543, 5.285], ["Os", 1.499, 6.957, 5.285], ["Al", 0.0, 5.75, 15.465], ["Al", 0.0, 11.467, 9.634], ["Al", 0.0, 0.033, 9.634]], "their_moments_muB": [0.0, -0.08, -0.08, 0.01, 0.01, 0.01, -0.01, -0.01, -0.01, 0.0, 0.0, -0.01, -0.01, -0.45, -0.45, 0.37, 0.37, 0.36, 0.36, 0.61, 0.61, 0.01, -0.01, -0.01]}, "notes_on_the_results": {"doubts": ["It has moments in r²SCAN, unlike the bulk in these runs. r²SCAN tends to overestimate a metal's moments, so they may be too large or spurious.", "The methods differ by over half on the largest moment, which is part of their spread.", "PBEsol's state has some spin, which PBEsol+SOC leaves out, so their difference needn't have the size, or even the sign, of spin–orbit coupling's own effect."]}, "run_times": ["r²SCAN relaxation of a bulk crystal, in VASP (2 atoms): 13 s on 16 vCPUs (AMD EPYC).", "r²SCAN bands of a bulk crystal, in VASP (2 atoms): 427 s on 16 vCPUs (AMD EPYC).", "PBEsol relaxation of a bulk crystal, in VASP, 2 runs (2 atoms): 7 to 10 s each on 16 vCPUs (AMD EPYC, Intel Xeon).", "PBEsol bands of a bulk crystal, in VASP (2 atoms): 176 s on 16 vCPUs (AMD EPYC).", "RPBE relaxation of a bulk crystal, in VASP, 2 runs (2 atoms): 8 to 12 s each on 16 vCPUs (AMD EPYC).", "RPBE bands of a bulk crystal, in VASP (2 atoms): 134 s on 16 vCPUs (Intel Xeon).", "PBEsol bands with spin–orbit coupling of a bulk crystal, in VASP (2 atoms): 697 s on 16 vCPUs (AMD EPYC).", "PBEsol relaxation of a wire, in VASP, 2 runs (24 atoms): 503 to 610 s each on 32 vCPUs (AMD EPYC).", "r²SCAN relaxation of a wire, in VASP, 2 runs (24 atoms): 465 to 1,550 s each on 32 vCPUs (AMD EPYC, Intel Xeon).", "r²SCAN single point of a wire, in VASP, 5 runs (24 atoms): 503 to 1,938 s each on 32 vCPUs (AMD EPYC, Intel Xeon).", "r²SCAN relaxation of a wire, in VASP, which ended unfinished (24 atoms): 3,280 s on 32 vCPUs (AMD EPYC).", "r²SCAN bands of a wire, in VASP (24 atoms): 2,568 s on 32 vCPUs (AMD EPYC).", "r²SCAN single point of a bulk crystal, in VASP (2 atoms): 49 s on 16 vCPUs (AMD EPYC).", "PBEsol bands of a wire, in VASP (24 atoms): 1,289 s on 32 vCPUs (Intel Xeon).", "PBEsol single point of a wire, in VASP (24 atoms): 280 s on 32 vCPUs (AMD EPYC).", "PBEsol single point of a bulk crystal, in VASP (2 atoms): 35 s on 16 vCPUs (AMD EPYC).", "RPBE bands of a wire, in VASP (24 atoms): 1,365 s on 32 vCPUs (Intel Xeon).", "RPBE single point of a wire, in VASP (24 atoms): 494 s on 32 vCPUs (AMD EPYC).", "RPBE single point of a bulk crystal, in VASP (2 atoms): 19 s on 16 vCPUs (AMD EPYC).", "PBEsol bands with spin–orbit coupling of a wire, in VASP (24 atoms): 2,201 s on 32 vCPUs (Intel Xeon)."]}